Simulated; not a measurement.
{"formula": "LaY2Al", "space_group": "P4/mmm", "property": "optical response and colour of a metal", "method": {"name": "r²SCAN", "program": "dft", "known_error": "In our tests on 21 metals, its reflectance near 633 nm missed the measured one by 4 percentage points in the median, but by 19 to 28 in copper, TiN and AuAl₂, and in an earlier test by 38 in VN."}, "notes": ["The spectrum is that of independent particles, without local fields or spin–orbit coupling. The free electrons' damping isn't calculated, but taken as 0.1 eV. The transitions between bands are smeared by 0.1 eV, and their lifetimes, which would smooth peaks and dips, are left out.", "A reflectance is a flat surface's at normal incidence, and the colour is that of its mirror reflection in daylight. They and ε are means over polarisations. The film is free-standing and has that mean ε, and the sunlight is AM1.5G. The sphere is far smaller than the wavelength, and a value for a range is a mean over photon energy. The dip is the lowest clear local minimum from 390 to 750 nm, and its place is only rough.", "These are the figures of the magnetic order that is given, and can change much with that order. The plasma energy and colour can be far off if the moments are false. r²SCAN misplaces the f levels of La, so the transitions from or to them are unreliable.", "The lowest plasmon is taken as the first energy at which ε₁ rises through zero with an ε₂ under 2, or under 5 if that zero is sharp. The strongest peak of energy loss can lie far higher. Over 8 eV ε₁ often grazes zero, so the plasmon can be many eV wide, and another zero could have counted. Its energy hasn't been tested against measurement.", "The remaining notes are on the crystal's structure and ground state.", "r²SCAN can give a metal moments that are too large, or that the real one lacks, and can choose the wrong order."], "values": {"unscreened_plasma_energy_of_free_electrons_eV": 3.23, "least_unscreened_plasma_energy_over_polarisations_eV": 1.96, "polarisation_of_plasmon_and_onset": "across c", "lowest_plasmon_eV": 12.29, "interband_onset_eV": null, "reflectance_percent": {"450 nm": 61, "550 nm": 54, "633 nm": 55, "650 nm": 56}, "permittivity_at_633_nm": {"ε1": -1.2, "ε2": 21}, "dip_in_reflectance": {"wavelength_nm": 560, "reflectance_percent": 53}, "interband_ε2": {"0.5 eV": 37, "0.75 eV": 33, "1 eV": 33, "1.25 eV": 32, "1.5 eV": 30, "2 eV": 20, "3 eV": 13, "5 eV": 3.8}, "plasmonic_quality_−ε1/ε2_at_633_nm": 0.06, "colour_CIELAB": {"L*": 79, "a*": 1, "b*": -5, "C*": 6}, "sunlight_absorbed_by_an_opaque_piece_percent": 41, "daylight_through_a_10_nm_film_percent": 21, "width_of_hyperbolic_range_eV": 0.0, "absorption_of_a_small_sphere_in_water_um2_per_um3": {"400 to 700 nm": 15, "700 to 1350 nm": 4.6}, "mean_interband_ε2_from_800_to_2500_nm": 32}, "structure": {"cell": {"a": 3.647, "c": 8.841}, "sites": [["La", "1a", 0, 0, 0], ["Y", "2h", 0.5, 0.5, 0.2943], ["Al", "1b", 0, 0, 0.5]], "relaxed_in": "r²SCAN", "starting_structure": "a calculated one from the Alexandria database"}, "ground_state": {"method": "r²SCAN", "program": "dft", "energy_above_hull_meV_per_atom": 35, "magnetic_order": "antiferromagnetic"}, "notes_on_the_results": {"notes": ["The free electrons' plasma energy is 3.23 eV (3.7 across c and 2.0 along c). The plasmon is given for light polarised across c, where the crystal conducts best. That polarisation's ε₁ first rises through zero at 0.81 eV, but with an ε₂ of 32 that is too damped to count as a plasmon. The lowest zero that is sharp, or has little loss, is the plasmon at 12.29 eV.", "For light polarised across c, the ε₂ of the transitions between bands is already over 1 at 0.3 eV, the lowest energy that is looked at, so no onset is given. A clear window, in which it stays under 1 just above the plasmon, is looked for only where the plasmon lies under 5 eV.", "At 633 nm, by axis, ε is −2.6 + 17i across c and 1.7 + 27i along c. Depending on the polarisation, it reflects 54% across c and 58% along c, a contrast of 3 points by the unrounded values.", "The absorption of a small sphere of it in water has no strong, clear peak between 0.5 and 5 eV, but rises to 138 μm² per μm³ by 5 eV. The sphere's plasmon needs ε₁ near −3.5 and a small ε₂.", "From 1.33 eV to 2.03 eV, ε₁ is negative for one polarisation and positive for another, and that is the widest of several such stretches. But to count as hyperbolic it has to be larger in size than ε₂ in both, and no such range is 0.05 eV wide. Within that stretch it comes nearest at 1.55 eV, where ε is −5.6 + 28i across c and 5.9 + 30i along c."]}, "run_times": {"this_property": ["r²SCAN single point with independent-particle optics (8 atoms, 900 k-points, 450-point k-mesh for the optics, 146 bands, k·p interpolation between the k-points, spin-polarised): 80 s on 16 vCPUs (AMD EPYC)."]}}